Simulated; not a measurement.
{"formula": "YRu2", "space_group": "P6_3/mmc", "property": "Bader charges", "method": {"name": "r²SCAN, with Bader's analysis of the density", "program": "our DFT code", "known_error": "In our tests on over 100 crystals, our DFT code's and VASP's mean charges of an element differed by 0.01 e in the median, and by about 0.3 e at most, in perchlorates, where our DFT code's match a calculation with all the electrons."}, "notes": ["Sites are numbered by element in the order of the structure's list, and are given only where an element's atoms differ by 0.05 e or more.", "A Bader charge is not an oxidation state: in a salt it's usually smaller, and in an alloy it also counts how the atoms share the space.", "Our own script averages the atoms' charges, and gives any maximum of the density on a bond between two like atoms of a non-metal or metalloid to those atoms.", "Electrons between the atoms, as in an electride, count as an atom's unless the density has a maximum there."], "caution": "The crystal's structure or ground state is in some doubt; see the notes after the results.", "values": {"mean_charges_e": {"Y": 1.61, "Ru": -0.81}, "charges_of_unlike_sites_e": {"Ru1": -0.85, "Ru2": -0.79}, "mean_basin_volumes_Å3": {"Y": 14.2, "Ru": 19.3}}, "structure": {"cell": {"a": 5.223, "c": 8.95}, "sites": [["Y", "4f", "1/3", "2/3", 0.0677], ["Ru", "2a", 0, 0, 0], ["Ru", "6h", 0.8296, 0.6592, 0.25]], "relaxed_in": "r²SCAN", "starting_structure": "a calculated one from the Materials Project"}, "ground_state": {"method": "r²SCAN", "program": "our DFT code", "energy_above_hull_meV_per_atom": 0, "magnetic_order": "ferromagnetic", "kind_of_order_is_decided_in_this_method": false}, "notes_on_the_results": {"notes": ["The remaining notes are on the crystal's structure and ground state.", "Learned potentials relaxed some other structures of this formula and put them higher, and DFT didn't calculate them, so one may still be lower.", "The magnetic order is undecided, since the lowest states are too close to rank with confidence. DFT often gives a metal weak moments that the real one lacks, so this one's may not be real."]}, "run_times": {"this_property": ["Our DFT code, r²SCAN single point with Bader charges (12 atoms, 600 k-points, spin-polarised): 36 s on 16 vCPUs (AMD EPYC)."]}}